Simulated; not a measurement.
{"formula": "CaLa2PdPt2Sn3", "space_group": "Amm2", "property": "orbital make-up of the electronic states", "method": {"name": "r²SCAN, with Löwdin's projections of the states", "program": "our DFT code", "known_error": "In our tests on 61 crystals, our DFT code and VASP agreed within 0.05 eV on a centre and 1 point on a share nine times in ten, but another choice of orbitals often changes a share by 10 to 60% of itself, and typically moves a centre by 0.1 eV, or by 0.3 for an early metal's d and 0.7 for a metal's p."}, "notes": ["Our DFT code projects the states on free atoms' orbitals, made orthogonal by Löwdin's method, and our own script averages over energy, so counts and shares are approximate.", "A shell's centre is the mean energy of the middle 80% of its filled states, over all its element's atoms, and its marks are the means around their 10% and 90% points. Its count includes its share of the bonds, so a formally empty shell has one too.", "Energies are from the Fermi level, and states are counted down to −12 eV, or −17 for La 5d, Sn 5s and Sn 5p. A shell may have gaps between its marks, so its centre is a mean and needn't be a level. Weight in a distant band can pull a mark far out, and the centre too.", "Densities of states are of both spins, and are converged to about 5%, except beside narrow peaks and in dips. Those at the Fermi level are averaged over about 0.1 eV, so beside a steep edge they take in its tail.", "The rest of the states lies in shells that aren't named, such as most elements' outer s, or in no orbital, as between the atoms. Most metals' empty p shells aren't projected on, so their neighbours' counts and shares take in part of that weight.", "The empty d shell of Ca is projected on for the shares, and not for the counts.", "The d shells of Ca and La are wide enough to take in part of the neighbours' states, so their weight in the filled states and at the Fermi level can be too high.", "The f shell of La is empty in the free atom, so its count is mixed in from other states, and its weight in the filled states and at the Fermi level depends much on the projection.", "These states are calculated without spin–orbit coupling, which would split Pt 5d and Sn 5p."], "values": {"filled_shells": {"La 5d": {"electrons_per_atom": 2.2, "centre_eV": -2.66, "lower_mark_eV": -6.2, "upper_mark_eV": -0.3}, "La 4f": {"electrons_per_atom": 0.2, "centre_eV": -2.04, "lower_mark_eV": -4.0, "upper_mark_eV": -0.3}, "Pd 4d": {"electrons_per_atom": 9.3, "centre_eV": -3.49, "lower_mark_eV": -4.6, "upper_mark_eV": -2.3}, "Pt 5d": {"electrons_per_atom": 9.1, "centre_eV": -3.29, "lower_mark_eV": -4.1, "upper_mark_eV": -2.2}, "Sn 5s": {"electrons_per_atom": 1.4, "centre_eV": -7.46, "lower_mark_eV": -9.2, "upper_mark_eV": -2.6}, "Sn 5p": {"electrons_per_atom": 2.9, "centre_eV": -2.66, "lower_mark_eV": -5.4, "upper_mark_eV": -0.5}}, "states_at_the_fermi_level_per_eV_per_atom": 0.35, "mean_states_per_eV_per_atom_in_ranges_from_the_fermi_level": {"−1.5 to 0 eV": 0.54, "−0.3 to 0 eV": 0.45, "0 to 0.3 eV": 0.29, "0 to 1.5 eV": 0.45}, "shares_at_the_fermi_level_percent": {"Sn 5p": 30, "La 5d": 28, "Pt 5d": 10, "Ca 3d": 7, "Pd 4d": 5, "La 4f": 4, "Sn 5s": 3, "the rest": 12}, "states_at_the_fermi_level_per_eV_per_atom_of_its_element": {"Ca 3d": 0.22, "La 5d": 0.45, "La 4f": 0.058, "Pd 4d": 0.17, "Pt 5d": 0.16, "Sn 5s": 0.037, "Sn 5p": 0.31}}, "structure": {"cell": {"a": 4.194, "b": 13.211, "c": 7.578}, "sites": [["Ca", "2a", 0, 0, 0], ["La", "4d", 0, 0.2088, 0.3793], ["Pd", "2a", 0, 0, 0.5893], ["Pt", "4e", 0.5, 0.1685, 0.0931], ["Sn", "2b", 0.5, 0, 0.3332], ["Sn", "4e", 0.5, 0.121, 0.7185]], "relaxed_in": "r²SCAN", "starting_structure": "a calculated one from the Open Quantum Materials Database"}, "ground_state": {"method": "r²SCAN", "program": "our DFT code", "energy_above_hull_meV_per_atom": 7, "magnetic_order": "none"}, "notes_on_the_results": {"notes": ["Within 1.5 eV of the Fermi level the density of states, per eV and atom and averaged over about 0.1 eV, is highest (0.68) at −0.50 eV. It stays above half of that from −1.78 to +0.03 eV, which reaches beyond those 1.5 eV. Within 1.5 eV of the Fermi level it is lowest (0.28) at +0.20 eV."]}, "run_times": {"this_property": ["Our DFT code, r²SCAN single point with density of states, 2 runs (9 atoms, 324 k-points, 1,600-point k-mesh for the density of states): 37 to 57 s each on 16 vCPUs (AMD EPYC).", "Of these, the runs added for the analysis of the shells (methods run: r²SCAN) used 9.9 vCPU-minutes.", "Of these, the runs added for the analysis of the Fermi level (methods run: r²SCAN) used 15 vCPU-minutes.", "A calculation may also rest on runs that weren't added for it."]}}